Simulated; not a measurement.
{"formula": "RbC4O2N2H3S", "space_group": "C2/m", "property": "lattice thermal conductivity", "of": {"temperature_K": 300}, "method": {"name": "the phonons' Boltzmann equation with three-phonon, four-phonon and isotope scattering, and wave-like tunnelling between branches, on forces from r²SCAN", "program": "The DFT code, and phono3py 4.13, with our own scripts for the force constants, the four-phonon rates and the isotopes' scattering", "known_error": "In our test of r²SCAN near 300 K on 44 crystals that are bonded in three dimensions, it lay typically 13% above single crystals' measured values and 50% above polycrystals', and one in ten was off by a factor of 2. None of those was a metal or a magnet, or held hydrogen. Our first tests had four-phonon rates from the quartic constants alone. With this record's method, on r²SCAN's or r²SCAN+rVV10's forces from the DFT code, 68 crystals' conductivities near 300 K lay a median of 12% above their measured values, and missed them by a factor of 1.3 on average. Most of those have no molecular ion."}, "notes": ["The conductivity is a mean over directions, for the perfect lattice as it is at 0 K, whether or not that survives to this temperature.", "The force constants were fitted to the forces in 70 randomly displaced supercells, with Born charges found by perturbation theory with r²SCAN.", "The strongest bonds set the cubic forces' share, which says little of a loosely held atom.", "The carriers' medians are weighted by the heat that each mode carries, and that of the free path needn't be the product of the other two. These medians follow whichever modes still carry the heat, so more scattering can raise them.", "The carriers' speed along a direction is only its part that way, and the figures that name no direction are of the mean.", "Branches are counted from the lowest at each wavevector.", "The phonons' mesh has 210 wavevectors, and a listed mode's share of the heat is that of all its equivalent wavevectors together. The modes nearest Γ also stand for the longer waves that the mesh misses, so their shares, and those of the lowest frequencies, depend on the mesh. The four-phonon rates are sampled at random, so the lifetime and share of a mode that is scattered mostly that way can be far off.", "Tunnelling between branches is in the conductivity, and is left out of the shares of the heat and of the medians.", "Hydrogen's zero-point motion is large, and its effect on the force constants is left out. In our test, r²SCAN gave LiH 1.5 times its measured conductivity, and NaH 3 times a pressed pellet's.", "Wavevectors q are in the reciprocal axes of the conventional cell. After ≡ comes the shortest equivalent one.", "The remaining notes are on the crystal's structure and ground state.", "The gap in r²SCAN is typically 20 to 30% too narrow, by our tests."], "caution": "Some of these results are doubtful; see the notes after them.", "values": {"conductivity_W_per_m_K": 0.94, "conductivity_by_axis_W_per_m_K": {"a": 0.54, "b": 1.6, "c": 0.72}, "principal_conductivities_W_per_m_K": [0.39, 0.81, 1.6], "isotopically_pure_conductivity_W_per_m_K": 0.95, "conductivity_in_100_nm_grains_W_per_m_K": 0.9, "conductivity_by_axis_within_one_100_nm_grain_W_per_m_K": {"a": 0.5, "b": 1.6, "c": 0.68}, "frequency_below_which_heat_is_carried_in_100_nm_grains_cm-1": {"50%": 69, "90%": 526}, "percent_of_heat_by_the_lowest_three_branches_in_100_nm_grains": 37, "lattice_thermal_diffusivity_mm2_per_s": 0.62, "isochoric_heat_capacity_MJ_per_m3_K": 1.52, "heat_carriers": {"median_free_path_nm": 3.4, "median_speed_km_per_s": 1.8, "median_lifetime_ps": 2.0, "percent_of_heat_capacity_that_carries_half_the_heat": 4.7}, "heat_carriers_along_the_best_direction": {"median_speed_km_per_s": 1.7, "median_lifetime_ps": 1.5, "percent_of_heat_capacity_that_carries_half_the_heat": 3.9}, "heat_carriers_along_the_worst_direction": {"median_speed_km_per_s": 1.2, "median_lifetime_ps": 3.6, "percent_of_heat_capacity_that_carries_half_the_heat": 0.61}, "frequency_below_which_heat_is_carried_cm-1": {"50%": 58, "90%": 526}, "percent_of_heat_by_frequency_cm-1": {"0 to 100": 69, "100 to 200": 14, "200 to 300": 1, "300 to 400": 0, "400 to 500": 6, "500 to 600": 4, "600 to 700": 6, "over 700": 1}, "percent_of_heat_by_branch": {"1": 17, "2": 15, "3": 8, "4": 8, "5": 4, "6": 2, "7 to 78": 47}, "modes_that_carry_the_most_heat": [{"branch": 3, "at": "q = (1/5, 0, 0)", "equivalent_wavevectors": 2, "frequency_cm-1": 25, "speed_km_per_s": 2.8, "lifetime_ps": 8.1, "percent_of_heat": 2.3}, {"branch": 3, "at": "q = (0, 0, 1/7)", "equivalent_wavevectors": 2, "frequency_cm-1": 25, "speed_km_per_s": 3.8, "lifetime_ps": 5.3, "percent_of_heat": 1.7}, {"branch": 2, "at": "q = (0, 1/3, 0)", "equivalent_wavevectors": 2, "frequency_cm-1": 24, "speed_km_per_s": 3.0, "lifetime_ps": 4.6, "percent_of_heat": 1.7}, {"branch": 2, "at": "q = (1/5, 1/3, 0)", "equivalent_wavevectors": 4, "frequency_cm-1": 28, "speed_km_per_s": 2.3, "lifetime_ps": 5.2, "percent_of_heat": 1.7}, {"branch": 1, "at": "q = (1/5, 0, 0)", "equivalent_wavevectors": 2, "frequency_cm-1": 7, "speed_km_per_s": 1.8, "lifetime_ps": 12, "percent_of_heat": 1.4}, {"branch": 1, "at": "q = (0, 1/3, 1/7)", "equivalent_wavevectors": 4, "frequency_cm-1": 13, "speed_km_per_s": 1.7, "lifetime_ps": 7.0, "percent_of_heat": 1.3}, {"branch": 3, "at": "q = (1/5, 0, −1/7)", "equivalent_wavevectors": 2, "frequency_cm-1": 36, "speed_km_per_s": 3.6, "lifetime_ps": 2.9, "percent_of_heat": 1.2}, {"branch": 4, "at": "q = (0, 1/3, 1/7)", "equivalent_wavevectors": 4, "frequency_cm-1": 51, "speed_km_per_s": 2.8, "lifetime_ps": 2.6, "percent_of_heat": 1.2}], "heat_capacity_weighted_anharmonic_linewidth_percent_of_frequency": 4.0, "cubic_forces_at_classical_thermal_displacements_percent_of_harmonic": 13, "four_phonon_percent_of_heat_carrying_phonons_scattering": 21, "tunnelling_percent_of_conductivity": 29}, "structure": {"cell": {"a": 7.691, "b": 11.765, "c": 7.581, "beta": 100.38}, "sites": [["Rb", "4g", 0, 0.2501, 0], ["C", "4i", 0.1763, 0, 0.7187], ["C", "4i", 0.2737, 0, 0.3825], ["C", "8j", 0.2075, 0.1032, 0.6396], ["O", "8j", 0.197, 0.2003, 0.7077], ["N", "8j", 0.2447, 0.4025, 0.5295], ["H", "4i", 0.1381, 0, 0.8487], ["H", "8j", 0.2258, 0.3268, 0.5931], ["S", "4i", 0.3151, 0, 0.1709]], "relaxed_in": "r²SCAN", "starting_structure": "a measured one from the Crystallography Open Database"}, "ground_state": {"method": "r²SCAN", "program": "dft", "energy_above_hull_meV_per_atom": 78, "magnetic_order": "none"}, "notes_on_the_results": {"notes": ["The isotopes' scattering is by Tamura's formula, with each atom's density of modes from our own sum over 12,820 wavevectors, in place of phono3py's widths.", "The four-phonon rates are our own sum of the golden rule. Beside the quartic constants, their amplitude has the cubic ones in second order, which cancel much of the quartic term where stiff bonds swing.", "Resonances, which the three-phonon rates already count, are subtracted from the four-phonon ones, and a rate that then falls below zero is set to zero.", "The direction of the lowest principal value lies 27° from the normal to b and c.", "The conductivity along b may not be converged, since the mesh of phonons has no more wavevectors along b than the coarser one that checks it.", "The conductivity would be 22% higher without four-phonon scattering, and 2% lower in the relaxation-time approximation.", "Our own correction for the longest sound waves, which phono3py's mesh samples poorly, gives 7% of the conductivity.", "The grains' walls are taken to scatter every phonon. The conductivity in grains includes 0.27 W/(m K) of tunnelling, which was calculated again with the walls' scattering added to the modes' widths. The values by axis within one grain include tunnelling.", "Tunnelling isn't calculated again for the mean values without four-phonon scattering and with one isotope of each element, but is held at 0.27 W/(m K).", "By the fitted force constants, the lowest optical mode at Γ is 42 cm⁻¹, moving the atoms mostly along b, with 96% of its kinetic energy on Rb; and the lowest mode of the waves that double the cell, at q = (1, 0, 1/2) ≡ (0, 1, 1/2), is 20 cm⁻¹, moving the atoms mostly along b, with 50% of its kinetic energy on Rb, 15% on C, 13% on O and 10% on S. Under 40 cm⁻¹ the fit can be off by tens of cm⁻¹, and can hide a weak instability. A mode can be low because its atoms are heavy, so these shares needn't show which atom is held most loosely.", "In its harmonic spectrum, by frozen waves, a mode at Γ or on the zone's boundary is too soft, beside the calculation's noise, to be sure of its frequency or that it's real."]}, "run_times": {"this_property": ["Drawing of randomly displaced supercells: 3 s on 4 vCPUs (AMD EPYC).", "r²SCAN single point, 74 runs: from 6 s (78 atoms, 4 k-points) to 26 s (104 atoms, 2×2×2 k-mesh) on 16 vCPUs, summing to 14 min.", "r²SCAN DFPT permittivity and Born charges with their ground state (26 atoms, 30 k-points, further k-points of its own for the field's response): 15 s on 16 vCPUs (AMD EPYC).", "phono3py and our own script, phonon Boltzmann transport with three-phonon scattering and randomly sampled four-phonon processes, after a fit of force constants to given forces (26 atoms, 210 three-phonon q-points): 29 min on 16 vCPUs (AMD EPYC).", "Together these used 11 vCPU-hours."]}}